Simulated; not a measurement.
{"formula": "LiMg2Ag", "space_group": "Fm-3m", "property": "Bader charges", "method": {"name": "r²SCAN, with Bader's analysis of the density", "program": "our DFT code", "known_error": "In our tests on over 100 crystals, our DFT code's and VASP's mean charges of an element differed by 0.01 e in the median, and by about 0.3 e at most, in perchlorates, where our DFT code's match a calculation with all the electrons."}, "notes": ["A Bader charge is not an oxidation state: in a salt it's usually smaller, and in an alloy it also counts how the atoms share the space.", "Our own script averages the atoms' charges, and gives any maximum of the density on a bond between two like atoms of a non-metal or metalloid to those atoms.", "Electrons between the atoms, as in an electride, count as an atom's unless the density has a maximum there."], "structure": {"cell": {"a": 6.642}, "sites": [["Li", "4a", 0, 0, 0], ["Mg", "8c", 0.25, 0.25, 0.25], ["Ag", "4b", 0.5, 0.5, 0.5]], "relaxed_in": "r²SCAN", "starting_structure": "a calculated one from the Open Quantum Materials Database"}, "values": {"mean_charges_e": {"Li": 0.83, "Mg": 1.31, "Ag": -3.46}, "mean_basin_volumes_Å3": {"Li": 3.9, "Mg": 9.1, "Ag": 51.2}}, "ground_state": {"method": "r²SCAN", "program": "our DFT code", "energy_above_hull_meV_per_atom": 0, "magnetic_order": "none"}, "run_times": {"this_property": ["Our DFT code, r²SCAN single point with Bader charges (4 atoms, 14×14×14 k-mesh): 10 s on 4 vCPUs (Intel Xeon)."]}}